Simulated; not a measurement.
{"formula": "Y4IrTe2Se", "space_group": "P2/m", "property": "Mössbauer parameters", "of": {"nucleus": "193Ir"}, "method": {"name": "r²SCAN+rVV10", "program": "dft", "known_error": "These runs use the DFT code's usual PAW data, as the ground state did."}, "notes": ["The hyperfine field rests on the calculated magnetic order, leaves out its orbital and dipolar parts, which can be as large, and isn't given as a value. It has hardly been tested at this nucleus, and may be several times off.", "Spin–orbit coupling is left out, which can move the gradients at and beside Ir and Te. In our tests it moved some heavy elements' by next to nothing, and Bi's in Bi₂Se₃ by over half.", "The gradients are those of the magnetic state, whose order, uneven filling of the orbitals or slight distortion can give a site a gradient or an asymmetry that the structure's symmetry forbids."], "caution": "The crystal's structure or ground state is in some doubt; see the notes after the results.", "values": {"sites": {"Ir": {"isomer_shift_mm_per_s": 3.25, "quadrupole_splitting_mm_per_s": -1.82, "Vzz_1e21_V_per_m2": -11.8, "asymmetry": 0.02, "Vzz_axis": "at 16° to its shortest bond (to Y)", "contact_hyperfine_field_T": null}}}, "structure": {"cell": {"a": 7.352, "b": 4.13, "c": 7.463, "beta": 108.59}, "sites": [["Y", "2m", 0.2426, 0, 0.782], ["Y", "2n", 0.2191, 0.5, 0.2082], ["Ir", "1a", 0, 0, 0], ["Te", "1f", 0, 0.5, 0.5], ["Te", "1g", 0.5, 0, 0.5], ["Se", "1e", 0.5, 0.5, 0]], "relaxed_in": "r²SCAN+rVV10", "starting_structure": "a calculated one from the Alexandria database"}, "ground_state": {"method": "r²SCAN+rVV10", "program": "dft", "energy_above_hull_meV_per_atom": 30, "magnetic_order": "antiferromagnetic", "kind_of_order_is_decided_in_this_method": false}, "notes_on_the_results": {"notes": ["The parameters are for atoms at rest. Velocities are for the γ ray of 73 keV. The splitting has the sign of eQVzz, for the ground level's tabulated quadrupole moment Q of +751 mb (Stone, IAEA, INDC(NDS)-0833, 2021).", "At Ir, a coarser mesh of k-points changes the quadrupole splitting by 0.17 mm/s.", "At Ir the calculation gives a contact hyperfine field of size 32.9 T.", "By Löwdin's projections in the DFT code, Ir's d orbitals hold 8.17 electrons, and dxy + dx²−y² − (dxz + dyz)/2 − dz² is +0.09, with z along the axis of Vzz. These counts move charge from anions to cations, so they compare only between sites with like neighbours, and to about 0.03 electron. A positive imbalance makes Vzz more positive, but uneven p orbitals, which aren't counted, often outweigh it.", "The isomer shift is against Ir metal, from the density at the nucleus by a straight line that is fitted to the measured shifts of 7 sites. So few sites make the known error itself unsure, and five of them are complex ions, which we calculated in salts of our own choice.", "The remaining notes are on the crystal's structure and ground state.", "The magnetic order is undecided, since the lowest states are too close to rank with confidence. Only some starts reach its moments, and DFT often gives such a metal moments that the real one lacks, so this one's may not be real."]}, "run_times": {"this_property": ["r²SCAN+rVV10 single point with electric field gradients (16 atoms, 486 k-points, spin-polarised): 3.0 min on 16 vCPUs (Intel Xeon).", "r²SCAN+rVV10 single point with electric field gradients on a coarser k-mesh as a check (16 atoms, 216 k-points, spin-polarised): 43 s on 16 vCPUs (Intel Xeon).", "r²SCAN+rVV10 single point (16 atoms, 216 k-points, spin-polarised): 2.4 min on 16 vCPUs (AMD EPYC).", "Together these used 98 vCPU-minutes."]}}